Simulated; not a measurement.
{"step": "H in the O vacancy → the vacancy + H on a nearby anion, in a cell of charge +1", "site": "a vacancy of O", "place": "1.7 Å into the β-Ga₂O₃ from interface 1, β-Ga₂O₃(-201) under amorphous SiO₂", "stack": "amorphous SiO₂ on β-Ga₂O₃(-201)", "series": ["the reactions of one O vacancy (at O132, a vacancy of O) in a stack of amorphous SiO₂ on β-Ga₂O₃(-201), by the reagent", "the step H in the O vacancy → the vacancy + H on a nearby anion, in a cell of charge +1, at the O vacancy of β-Ga₂O₃ in a stack of amorphous SiO₂ on β-Ga₂O₃(-201), by its depth at interface 1, β-Ga₂O₃(-201) under amorphous SiO₂"], "model": "The clean cell has 249 atoms and is 10.6 × 10.6 Å in the plane. It repeats 14 Å of β-Ga₂O₃ and 13 Å of amorphous SiO₂, with no vacuum. The periodic stack has 14 Å of β-Ga₂O₃(-201), at its own lattice, and 13 Å of amorphous SiO₂, with two abrupt interfaces and no hydrogen. The glass was melted and quenched between the crystal's faces, with springs to keep the crystal whole, on the learned potential NEP89, and then annealed on the learned potential PET-MAD, while a restraint kept the layers from polarising along the normal. This one was chosen from 8 that r²SCAN relaxed, by their energies, gaps, built-in fields and odd coordinations. r²SCAN aged it by keeping whichever of 210 local disturbances lowered it, and relaxed its atoms and its period. In r²SCAN its highest filled orbital is a tail state, mostly on one O atom. It is one model of many possible local structures. In HSE06 the clean stack has filled states on O up to 0.4 eV over the crystal's valence edge, which can take a hole from a defect.", "method": "Plane-wave PAW DFT in our DFT code, with waves that fade out about a cutoff of 510 eV and end at 561, the one k-point (¼, ¼, ¼) and 0.01 eV of Gaussian smearing. A model of springs sketched routes for this step, with its possible partners and the sides from which they meet. A learned potential followed those, and proposed 4 routes. The meta-GGA r²SCAN took a single point at each one's top, and relaxed the ends of the lowest 3, with all atoms free in a fixed lattice. It ran a climbing-image nudged elastic band of five inner images on 1 of them. The screened hybrid HSE06 then relaxed that route's ends and band again. The values in the double range-separated hybrid HISS are single points on HSE06's structures. A charge's periodic images are removed by this study's own solution of Komsa and Pasquarello's model for layered dielectrics. A band edge is the bulk's in the same functional, lined up by the potential in its layer. Every functional's start, top and end were solved with a search for lower electronic states. This is one step at one site of one model, and another mechanism can be lower. The energies have no vibrations, tunnelling or temperature.", "known_errors": "Against 10 measured activation energies of H₂'s reaction with dangling bonds and of the H's loss, with zero-point terms, HSE06 was 0.35 eV off on average (16% of their size). That missed our marks, but beat predicting no change between like cases. The others' mean misses were: HISS 0.36 eV (17%), r²SCAN 0.39 eV (18%). At the Si and Ge of a channel, its barriers counted from H₂ in the gas were on average 0.33 eV too low (21%), and its energies to free an H atom 0.48 eV too high (18%). Some of the measured barriers count from H₂ dissolved in the oxide, which could move that first error by 0.1 eV (6%) either way. Those are all in Si, SiGe, SiC or SiO₂, and no other material's, passivant's or step's energy was checked. In 162 cases drawn at random, a wider search from another seed found a top over 0.1 eV lower in r²SCAN for 11, by up to 1.05 eV (65% of its barrier). In 124 cases, VASP's r²SCAN barrier on the same structures differed by 0.01 eV on average (0.9%).", "notes": ["In HSE06 the program warned that an end may lie above its minimum, which would make the barrier from it too low."], "conventions": "The reaction energy is the end's less the start's. Each is this route's own local minimum, with the reactants or the products side by side, and their lowest form can lie well under it. Atoms keep their numbers in the clean stack, but for added ones and the site's own H, which follow those, and z runs across the layers. Each near atom is given in one periodic image, so a bond may cross the cell's edge. An IAO charge is an atom's charge in our DFT code's intrinsic atomic orbitals. This thin cell's gap is wider than the bulk's, so it can hold a carrier on atoms that it would leave in a thick layer.", "bonds_in_HSE06": {"broken": ["Ga51–H250", "Ga56–O245", "Ga57–O185", "Ga57–H250"], "formed": ["Ga51–Ga57", "Ga56–O102", "O185–H250"]}, "barrier_eV": {"HSE06": 1.54, "HISS": 1.77, "r²SCAN": 1.56}, "reverse_barrier_eV": {"HSE06": 1.64, "HISS": 1.66, "r²SCAN": 1.55}, "reaction_energy_eV": {"HSE06": -0.1, "HISS": 0.11, "r²SCAN": 0.01}, "agreement_of_the_functionals": {"spread_of_the_barrier": "0.23 eV, or 15% of HSE06's barrier", "all_give_the_reaction_energy_one_sign": false}, "paths": {"HSE06": {"distance_along_it_angstrom": [0.0, 0.86, 1.84, 2.88, 3.86, 4.84, 5.83], "uncorrected_energy_eV": [0.0, -0.03, 0.55, 1.62, 0.77, 0.26, -0.09], "lengths_angstrom": {"Ga51–Ga57": [3.33, 3.34, 3.31, 3.17, 2.89, 2.82, 2.83], "Ga51–H250": [1.84, 1.84, 2.05, 2.91, 3.45, 4.3, 5.04], "Ga56–O102": [2.78, 2.05, 2.08, 2.1, 2.09, 2.07, 2.06], "Ga56–O245": [2.12, 2.86, 2.88, 2.89, 2.93, 2.97, 2.99], "Ga57–O185": [1.88, 1.89, 2.55, 2.71, 2.88, 2.7, 2.5], "Ga57–H250": [1.63, 1.64, 1.58, 1.69, 2.18, 2.79, 3.08], "O185–H250": [2.46, 2.46, 2.39, 1.39, 0.97, 0.96, 0.98]}}, "r²SCAN": {"distance_along_it_angstrom": [0.0, 0.83, 1.82, 2.76, 3.73, 4.75, 5.69], "uncorrected_energy_eV": [0.0, -0.01, 0.67, 1.63, 0.88, 0.34, 0.01], "lengths_angstrom": {"Ga51–Ga57": [3.32, 3.33, 3.3, 3.14, 2.88, 2.8, 2.81], "Ga51–H250": [1.82, 1.84, 2.13, 2.9, 3.46, 4.35, 5.02], "Ga56–O102": [2.78, 2.07, 2.11, 2.13, 2.12, 2.09, 2.08], "Ga56–O245": [2.13, 2.81, 2.82, 2.81, 2.87, 2.93, 2.95], "Ga57–O185": [1.89, 1.9, 2.64, 2.72, 2.87, 2.67, 2.46], "Ga57–H250": [1.63, 1.63, 1.57, 1.68, 2.16, 2.81, 3.05], "O185–H250": [2.46, 2.46, 2.35, 1.4, 0.97, 0.96, 0.99]}}}, "hydrogen's_vibrations_in_r²SCAN": {"moving_atoms_with_all_others_held": ["H250"], "harmonic_modes_per_cm": {"start": [672, 953, 1804], "top": ["1069i", 831, 1535], "end": [749, 1074, 3171]}, "zero_point_energy_to_add_eV": {"barrier": {"H": -0.066, "D": -0.047}, "reverse_barrier": {"H": -0.163, "D": -0.115}, "reaction_energy": {"H": 0.097, "D": 0.069}}}, "rates": {"about": "Estimates as (kT/h) exp(−barrier/kT), with any zero-point term above, and with no entropy or tunnelling. They are for atoms that already lie as at that end, so the supply of a reactant isn't in them. A barrier under 0.15 eV has none, nor has a path with no top between its ends, or an end that is held or that lies over a dip. The isotope ratio is from the harmonic partition functions of the modes above. An error of 0.1 eV is a factor of 18 at 125 °C, and of 6 at 400 °C.", "forward at 125 °C": {"log10_per_second": {"HSE06": -5.7, "HISS": -8.7, "r²SCAN": -6.0}, "spread_in_decades": 3.0, "rate_over_that_with_D_for_every_moving_H": 1.9}, "forward at 400 °C": {"log10_per_second": {"HSE06": 2.1, "HISS": 0.4, "r²SCAN": 2.0}, "spread_in_decades": 1.7, "rate_over_that_with_D_for_every_moving_H": 1.6}, "reverse at 125 °C": {"log10_per_second": {"HSE06": -5.8, "HISS": -6.0, "r²SCAN": -4.6}, "spread_in_decades": 1.4, "rate_over_that_with_D_for_every_moving_H": 4.2}, "reverse at 400 °C": {"log10_per_second": {"HSE06": 2.1, "HISS": 1.9, "r²SCAN": 2.8}, "spread_in_decades": 0.9, "rate_over_that_with_D_for_every_moving_H": 2.4}}, "electrons_in_HSE06": {"gap of β-Ga₂O₃, eV": 4.19, "start": {"iao_charges": {"H250": -0.21, "Ga57": 1.07, "Ga51": 1.07, "Ga52": 1.1, "O185": -0.84}, "localised orbitals over the valence edge of β-Ga₂O₃": [{"eV": 5.66, "spin": "both", "filling": 0.0, "largest_shares": {"Ga57": 0.15, "H250": 0.07, "O144": 0.07, "O185": 0.04}}]}, "top": {"iao_charges": {"H250": 0.12, "Ga57": 0.75, "Ga51": 1.08, "Ga52": 1.08, "O185": -0.84}, "localised orbitals over the valence edge of β-Ga₂O₃": [{"eV": 1.14, "spin": "both", "filling": 1.0, "largest_shares": {"O185": 0.25, "H250": 0.22, "Ga57": 0.15, "O145": 0.05}}, {"eV": 6.46, "spin": "both", "filling": 0.0, "largest_shares": {"Ga51": 0.1, "Ga52": 0.04, "H250": 0.04, "Ga59": 0.03}}]}, "end": {"iao_charges": {"H250": 0.41, "Ga57": 0.66, "Ga51": 0.98, "Ga52": 1.02, "O185": -0.78}, "localised orbitals over the valence edge of β-Ga₂O₃": [{"eV": 1.08, "spin": "both", "filling": 1.0, "largest_shares": {"Ga57": 0.35, "Ga51": 0.09, "O144": 0.08, "O145": 0.06}}, {"eV": 5.71, "spin": "both", "filling": 0.0, "largest_shares": {"Ga57": 0.09, "Ga52": 0.08, "Ga1": 0.05, "Ga51": 0.04}}]}}, "ends_in_HSE06": {"start": [{"atom": "H250", "bonds_angstrom": {"Ga57": 1.635, "Ga51": 1.844}, "bond_angles_degrees": [146.7]}, {"atom": "Ga57", "bonds_angstrom": {"H250": 1.635, "O145": 1.799, "O144": 1.835, "O185": 1.884}, "bond_angles_degrees": [88.3, 90.0, 102.9, 105.7, 127.8, 147.7]}, {"atom": "Ga51", "bonds_angstrom": {"H250": 1.844, "O120": 1.891, "O97": 1.891, "O135": 1.93, "O128": 2.014, "O114": 2.07}}, {"atom": "Ga52", "bonds_angstrom": {"O91": 1.852, "O113": 1.893, "O129": 1.919, "O138": 1.961, "O114": 2.048}}, {"atom": "O185", "bonds_angstrom": {"Si152": 1.629, "Ga57": 1.884, "Ga58": 2.227}, "bond_angles_degrees": [86.8, 118.4, 132.2]}], "end": [{"atom": "H250", "bonds_angstrom": {"O185": 0.984}}, {"atom": "Ga57", "bonds_angstrom": {"O145": 1.868, "O144": 1.887, "Ga51": 2.827}, "bond_angles_degrees": [96.0, 96.7, 154.3]}, {"atom": "Ga51", "bonds_angstrom": {"O97": 1.933, "O135": 1.937, "O120": 1.951, "O128": 2.036, "O114": 2.062, "Ga57": 2.827}}, {"atom": "Ga52", "bonds_angstrom": {"O91": 1.869, "O138": 1.952, "O113": 1.959, "O129": 1.975, "O114": 2.032}}, {"atom": "O185", "bonds_angstrom": {"H250": 0.984, "Si152": 1.662}, "bond_angles_degrees": [115.7]}]}, "near_atoms_in_HSE06_angstrom": {"start": {"H250": [0.59, 0.43, -0.87], "O185": [-0.64, -0.53, 1.03], "Ga57": [-0.62, 1.06, 0.02], "Si152": [0.35, -1.83, 1.04], "Ga52": [-0.18, -1.61, -1.84], "O145": [-2.39, 0.91, -0.26], "O129": [0.89, -2.36, -0.44], "Ga58": [-2.73, -0.81, 0.31], "O138": [-1.75, -2.02, -0.73], "O246": [1.67, -1.17, 1.74], "Ga51": [2.17, 0.75, -1.77], "O91": [-1.11, -0.32, -2.8], "O144": [-0.27, 2.86, -0.02], "O128": [3.07, -0.53, -0.5], "O114": [1.64, -1.07, -2.61], "O97": [1.03, 1.77, -2.87], "O135": [2.62, 2.29, -0.69], "O103": [-1.79, 2.48, -2.55], "O245": [1.58, 2.75, 2.12], "O235": [-0.28, -3.14, 1.76], "Ga42": [-0.68, 1.37, -3.43], "Ga56": [1.46, 3.4, 0.1], "O203": [-3.19, -1.17, 2.02], "O198": [-1.65, 0.07, 3.74], "Si171": [-3.18, -0.37, 3.37], "O102": [0.42, 4.46, -2.25], "Si169": [-1.28, 1.37, 4.62]}, "top, those over 0.1 Å from the start": {"H250": [0.0, 0.0, 0.0], "O185": [-0.59, -0.75, 1.0], "Ga57": [-0.7, 1.4, -0.65], "Si152": [0.39, -2.02, 1.08], "O145": [-2.42, 0.99, -0.15], "O129": [0.9, -2.5, -0.47], "Ga58": [-2.58, -0.75, 0.37], "O138": [-1.76, -1.97, -0.82], "O246": [1.73, -1.37, 1.74], "O144": [-0.3, 3.09, -0.06], "O103": [-1.58, 2.38, -2.27], "O245": [1.48, 2.55, 2.26], "O235": [-0.23, -3.32, 1.79], "Ga56": [1.38, 3.62, -0.42], "O102": [0.6, 4.49, -2.15]}, "end, those over 0.1 Å from the start": {"H250": [-0.8, -0.5, 2.24], "O185": [-0.6, -0.75, 1.31], "Ga57": [-0.39, 1.07, -0.38], "Si152": [0.43, -2.04, 1.13], "Ga52": [-0.17, -1.44, -1.78], "O145": [-2.25, 0.95, -0.25], "Ga58": [-2.77, -0.72, 0.25], "O246": [1.77, -1.36, 1.76], "Ga51": [2.1, 0.76, -1.69], "O91": [-1.11, -0.27, -2.89], "O144": [-0.27, 2.94, -0.17], "O245": [1.51, 2.49, 2.28], "O235": [-0.19, -3.35, 1.82], "Ga56": [1.37, 3.61, -0.49], "O102": [0.58, 4.5, -2.17]}}, "other_routes_in_r²SCAN": ["Its end relaxed to the start's bonds, or most of the way."], "run_times": ["r²SCAN relaxation in our DFT code (249 atoms): 51 s on 16 vCPUs (AMD EPYC).", "r²SCAN single point with a search for lower states in our DFT code, 4 runs (249 atoms): 101 to 385 s each on 16 vCPUs (AMD EPYC, AMD EPYC 9755, Intel Xeon).", "sketches of the reaction's routes from a model of springs: 5 s on 2 vCPUs (AMD EPYC).", "searches for saddles and their ends with a learned potential, and not DFT (249 atoms): 23 s on one shared H100.", "r²SCAN single point in our DFT code, 4 runs (249 atoms): 32 to 197 s each on 16 vCPUs (AMD EPYC, Intel Xeon).", "r²SCAN relaxation of a reaction's end in our DFT code, 6 runs (249 atoms): 98 to 291 s each on 16 vCPUs (AMD EPYC, Intel Xeon).", "r²SCAN elastic band in our DFT code (249 atoms): 1,411 s on 16 vCPUs (Intel Xeon 6975P-C).", "HSE06 relaxation in our DFT code (249 atoms): 293 s on 16 vCPUs (AMD EPYC).", "HSE06 single point with a search for lower states in our DFT code (249 atoms): 37 s on one H200.", "HSE06 relaxation of a reaction's end in our DFT code, 2 runs (249 atoms): 503 to 509 s each on 16 vCPUs (Intel Xeon).", "HSE06 elastic band in our DFT code (249 atoms): 109 s on one H100.", "HSE06 single point with a search for lower states in our DFT code, 3 runs (249 atoms): 998 to 1,172 s each on 32 vCPUs (AMD EPYC 9755).", "HISS single point with a search for lower states in our DFT code, 3 runs (249 atoms): 1,222 to 1,465 s each on 32 vCPUs (AMD EPYC 9755).", "HISS single point with a search for lower states in our DFT code (249 atoms): 61 s on one H100.", "r²SCAN displacements of hydrogen in our DFT code, 3 runs (249 atoms): 177 to 559 s each on 16 vCPUs (AMD EPYC, Intel Xeon)."]}